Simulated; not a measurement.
{"fragment": "MoO2Br", "formula": "MoO2Br", "face": "Mo(110)", "about": "Part of a network of reactions for the thermal atomic layer deposition of Mo on itself. The slab was cut from the crystal at rev-vdW-DF2's lattice (a = 3.149 Å), and is 6.7 Å thick, with its lowest 50% of atoms held. In rev-vdW-DF2's tests of this slab with Cl, CO and an adatom, a finer k-mesh than the energies' moved an energy of adsorption by up to 0.03 eV (1.5%), a wider cell (where the site was the same) by 0.02 eV (0.8%), and more held layers by 0.02 eV (0.9%), where the percentages are of those energies' mean size. ", "method": "Plane-wave PAW DFT. rev-vdW-DF2 made the structures and vibrations, from starts that learned potentials proposed, and r²SCAN+rVV10, optB88-vdW and RPBE are single points on those structures. optB88-vdW is close kin to rev-vdW-DF2, so their agreement shows little, and RPBE has no dispersion, so it binds large fragments too weakly. A star marks what is adsorbed. Each fragment is alone in its cell on a clean face, where a film that grows is crowded and rough. Energies are electronic, with no zero-point energy unless they say so. The slab is Mo64, with its lowest 32 atoms held, in a cell of 1.12 nm² by 22.5 Å, with a dipole correction. Its k-mesh is 2×2 shifted for structures and 3×3 for energies, which are extrapolated from a Gaussian smearing of 0.2 eV. Each energy had a search for lower electronic states. rev-vdW-DF2's also tested for a magnet, and the other methods have spin only where it found one. Free molecules and solids were relaxed in rev-vdW-DF2 too, in cells and meshes of their own, and each method has one cutoff for them and the slab. Atoms count as bonded within 1.22 times the sum of their covalent radii plus 0.1 Å, and hollows of different stacking aren't told apart. Wavenumbers are with the slab held still, so by the reduced mass the stretch of a bond to one of its atoms is too low, by up to about half where that atom is much the lighter.", "search": "The learned potential PET-MAD relaxed 112 starts, which were made by docking it at random sites. It then tried 64 changes to the lowest. Another learned potential relaxed 144 more starts. DFT relaxed 5 of the proposed structures.", "known_errors": ["Against 9 binding energies of H, O and small molecules on Ru, Rh and Ir, derived from measurements, the mean absolute error was 0.33 eV (29% of the mean size) in rev-vdW-DF2, 0.49 (43%) in r²SCAN+rVV10, 0.33 (29%) in optB88-vdW and 0.29 (25%) in RPBE. In rev-vdW-DF2, all of them were too strong. RPBE's error is mostly that of NH₃ and two alkanes, which it binds too weakly or not at all. In rev-vdW-DF2, 7 differences between them of over 0.2 eV (0.61 on average) were 25% off, and 100% had the right sign. So rev-vdW-DF2 missed our pass mark (0.2 eV and 25%, with differences under 50% off and 85% right in sign). Trends between faces are barely tested. No measured case had a halogen, a precursor or a large ligand, or was on Mo or a compound.", "In all 26 whole reactions that were checked against tabulated enthalpies (of metal halides, carbonyls and RuO₄), all four methods put the way from the gaseous precursor to the film too far uphill, by a mean 1.6 to 1.9 eV a molecule (47% to 57% of the mean size). Their spread doesn't show this error, and how it's shared among the steps is unknown.", "A random 75 early fragments were searched again, about three times as hard and from another seed. In rev-vdW-DF2 that found a state over 0.1 eV lower (3% of a mean formation energy) in 6 of them, by at most 0.8 eV. The larger ones among them had had about 50 to 65 starts on PET-MAD, where later ones have 112."], "first_starts_that_became_something_else_on_PET-MAD": {"MoO2* + Br*": 39, "MoOBr* + O*": 10}, "adsorption_energy_eV": {"reaction": "MoO2Br(g) → MoO2Br*", "unpaired_electrons_in_the_gas": 1, "rev-vdW-DF2": -5.62, "r²SCAN+rVV10": -6.07, "optB88-vdW": -5.59, "RPBE": -3.86, "range": "2.21 eV, 42% of their mean size (0.48 eV without RPBE)", "signs": "agree"}, "formation_energy_eV": {"reaction": "Mo(solid) + HBr(g) + 2 H2O(g) → MoO2Br* + 2.5 H2(g)", "rev-vdW-DF2": -3.9, "r²SCAN+rVV10": -4.2, "optB88-vdW": -4.19, "RPBE": -2.63, "range": "1.57 eV, 42% of their mean size (0.30 eV without RPBE)", "signs": "agree"}, "desorption": {"about": "Whole, by detailed balance with an ideal gas, assuming that every collision sticks with no barrier, on 15 sites a nm². It may react sooner. The adsorbate's atoms vibrate harmonically on a rigid slab, with imaginary modes and those under 50 cm⁻¹ raised to that, which understates the entropy of what is loosely bound.", "°C": [200, 300, 400], "rev-vdW-DF2_zero_point_change_on_adsorbing_eV": 0.01, "free_energy_of_adsorption_at_10_Pa_eV": {"rev-vdW-DF2": [-4.14, -3.84, -3.54], "r²SCAN+rVV10": [-4.59, -4.29, -3.99], "optB88-vdW": [-4.11, -3.81, -3.51], "RPBE": [-2.38, -2.08, -1.78]}, "log10_rate_constant_per_s": {"rev-vdW-DF2": [-40.3, -30.0, -22.8], "r²SCAN+rVV10": [-45.1, -34.0, -26.2], "optB88-vdW": [-40.0, -29.8, -22.6], "RPBE": [-21.6, -14.6, -9.7], "range": [23.5, 19.4, 16.5], "range_without_RPBE": [5.1, 4.2, 3.6]}}, "in_rev-vdW-DF2": {"bonded": "Mo to 4 Mo; Br to 1 Mo; O to 3 Mo (×2)", "bonds_to_the_slab_Å": {"Mo1–Mo(s)": [2.47, 2.47, 2.8, 3.03], "Br2–Mo(s)": [2.72], "O3–Mo(s)": [2.12, 2.12, 2.21], "O4–Mo(s)": [2.12, 2.13, 2.21]}, "own_bonds_Å": {"Mo1–Br2": 2.49, "Mo1–O3": 2.16, "Mo1–O4": 2.16}, "bader_charge_e": -1.94, "bader_charges_e": {"Mo1": 0.8, "Br2": -0.5, "O3": -1.12, "O4": -1.12}, "work_function_eV": {"clean": 4.84, "with_it": 4.55}, "d_band_centre_of_the_bonded_atoms_when_clean_eV": -0.21, "largest_move_of_a_slab_atom_Å": 0.24, "wavenumbers_cm-1": "40 72 118 129 202 239 271 318 338 353 428 435", "poses_and_their_eV_above_it_on_the_structures_mesh": [["Mo to 4 Mo; Br to 1 Mo; O to 3 Mo (×2)", 0.0], ["Mo to 4 Mo; Br to 3 Mo; O to 2 Mo; O to 3 Mo", 0.18], ["Mo to 4 Mo; Br to 2 Mo; O to 3 Mo; O to 1 Mo", 0.25]], "structure_Å": "Mo1 0.00 0.00 1.89; Br2 -1.88 1.33 2.86; O3 2.09 0.27 1.41; O4 0.44 -2.06 1.41; Mo(s) 2.02 -1.43 0.15; Mo(s) 0.89 1.32 0.00; Mo(s) -0.94 -1.28 0.00; Mo(s) -1.79 1.26 0.15; Mo(s) 3.64 1.16 0.11; Mo(s) 0.12 -3.82 0.11"}, "doubts": ["Some of these results are doubtful; see the notes after them."], "notes_on_the_results": {"doubts": ["In DFT 2 of its 5 starts didn't stay whole, and the lowest of those became MoO* + Br* + O*, so this minimum may be a high and short-lived one, whose energy is no guide to how strongly the face binds it."]}, "run_times": ["a search for a fragment's poses with the learned potential PET-MAD (68 atoms): 304 s on 16 vCPUs (AMD EPYC).", "relaxations with a learned potential, and not DFT (68 atoms): 13 s on one shared H100.", "rev-vdW-DF2 relaxation of a slab, 6 runs (64 to 68 atoms): 29 to 179 s each on 16 vCPUs (AMD EPYC).", "rev-vdW-DF2 single point on a slab, with a search for lower electronic states, 3 runs (64 to 68 atoms): 19 to 320 s each on 16 vCPUs (AMD EPYC).", "r²SCAN+rVV10 single point on a slab, with a search for lower electronic states, 2 runs (64 to 68 atoms): 123 to 159 s each on 16 vCPUs (AMD EPYC).", "optB88-vdW single point on a slab, with a search for lower electronic states, 2 runs (64 to 68 atoms): 37 to 44 s each on 16 vCPUs (AMD EPYC).", "RPBE single point on a slab, with a search for lower electronic states, 2 runs (64 to 68 atoms): 32 to 41 s each on 16 vCPUs (AMD EPYC).", "rev-vdW-DF2 force constants of an adsorbate by finite differences in the DFT code (68 atoms): 350 s on 16 vCPUs (AMD EPYC)."]}